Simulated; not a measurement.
{"formula": "BaSrCuS3", "space_group": "Cmcm", "property": "orbital make-up of the electronic states", "method": {"name": "r²SCAN+rVV10, with Löwdin's projections of the states", "program": "our DFT code", "known_error": "In our tests on 61 crystals, our DFT code and VASP agreed within 0.05 eV on a centre and 1 point on a share nine times in ten, but another choice of orbitals often changes a share by 10 to 60% of itself, and typically moves a centre by 0.1 eV, or by 0.3 for an early metal's d and 0.7 for a metal's p."}, "notes": ["Our DFT code projects the states on free atoms' orbitals, made orthogonal by Löwdin's method, and our own script averages over energy, so counts and shares are approximate.", "A shell's centre is the mean energy of the middle 80% of its filled states, over all its element's atoms, and its marks are the means around their 10% and 90% points. Its count includes its share of the bonds, so a formally empty shell has one too.", "Energies are from the Fermi level, and states are counted down to −12 eV, or −17 for Ba 5p and S 3p. A shell may have gaps between its marks, so its centre is a mean and needn't be a level. Weight in a distant band can pull a mark far out, and the centre too.", "Densities of states are of both spins, and are converged to about 5%, except beside narrow peaks and in dips. Those at the Fermi level are averaged over about 0.1 eV, so beside a steep edge they take in its tail.", "The rest of the states lies in shells that aren't named, such as most elements' outer s, or in no orbital, as between the atoms. Most metals' empty p shells aren't projected on, so their neighbours' counts and shares take in part of that weight.", "The empty d shells of Ba and Sr are projected on for the shares, and not for the counts.", "The d shells of Ba and Sr are wide enough to take in part of the neighbours' states, so their weight at the Fermi level can be too high.", "These states are calculated without spin–orbit coupling, which would split Ba 5p."], "caution": "The crystal's structure or ground state is in some doubt; see the notes after the results.", "values": {"filled_shells": {"Ba 5p": {"electrons_per_atom": 6.0, "centre_eV": -12.12, "lower_mark_eV": -13.0, "upper_mark_eV": -11.0}, "Cu 3d": {"electrons_per_atom": 9.6, "centre_eV": -2.34, "lower_mark_eV": -3.4, "upper_mark_eV": -0.6}, "S 3p": {"electrons_per_atom": 5.2, "centre_eV": -1.93, "lower_mark_eV": -3.8, "upper_mark_eV": -0.4}}, "states_at_the_fermi_level_per_eV_per_atom": 0.62, "mean_states_per_eV_per_atom_in_ranges_from_the_fermi_level": {"−1.5 to 0 eV": 1.03, "−0.3 to 0 eV": 0.97, "0 to 0.3 eV": 0.53, "0 to 1.5 eV": 0.11}, "shares_at_the_fermi_level_percent": {"S 3p": 64, "Cu 3d": 28, "Sr 4d": 3, "Ba 5d": 2, "the rest": 3}, "states_at_the_fermi_level_per_eV_per_atom_of_its_element": {"Ba 5d": 0.09, "Sr 4d": 0.11, "Cu 3d": 1.02, "S 3p": 0.79}}, "structure": {"cell": {"a": 4.152, "b": 12.881, "c": 11.277}, "sites": [["Ba", "4c", 0, 0.2571, 0.25], ["Sr", "4a", 0, 0, 0], ["Cu", "4c", 0, 0.5376, 0.25], ["S", "4c", 0, 0.9495, 0.25], ["S", "8f", 0, 0.3551, 0.5846]], "relaxed_in": "r²SCAN+rVV10", "starting_structure": "a calculated one from the Alexandria database"}, "ground_state": {"method": "r²SCAN+rVV10", "program": "our DFT code", "energy_above_hull_meV_per_atom": 108, "magnetic_order": "antiferromagnetic"}, "notes_on_the_results": {"notes": ["Within 1.5 eV of the Fermi level the density of states, per eV and atom and averaged over about 0.1 eV, is highest (1.61) at −1.00 eV. It stays above half of that from −1.28 to −0.78 eV. Within 1.5 eV of the Fermi level it is lowest (0.000) at +1.35 eV.", "The remaining notes are on the crystal's structure and ground state.", "DFT often gives a metal weak moments that the real one lacks, so this one's may not be real."]}, "run_times": {"this_property": ["Our DFT code, r²SCAN+rVV10 single point with density of states, 2 runs (12 atoms, 324 k-points, 1,734-point k-mesh for the density of states, spin-polarised): 4.1 to 6.4 min each on 16 vCPUs.", "Of these, the runs added for the analysis of the shells (methods run: r²SCAN+rVV10) used 65 vCPU-minutes.", "Of these, the runs added for the analysis of the Fermi level (methods run: r²SCAN+rVV10) used 1.7 vCPU-hours.", "A calculation may also rest on runs that weren't added for it."]}}